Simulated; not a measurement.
{"property": "capture of carriers at a defect's level", "host": "wurtzite BeO", "formula": "BeO", "space_group": "P6_3mc", "defect": "a vacancy of O", "symbol": "v_O", "level": "(0/-1)", "series": ["Capture at the levels of v_O in wurtzite BeO", "Capture at the (0/-1) level of v_O in wurtzite BeO, alone and with a neighbouring defect", "Capture at the (0/-1) level of defects on a site of O in wurtzite BeO", "Capture at the (0/-1) level of a vacancy on an anion's site, in several hosts"], "method": "Every value is calculated by DFT, and not measured, in our plane-wave PAW DFT code. Each is under its method's name: the screened hybrid HSE06; DD-r²SCAN, which is r²SCAN with a share of 1/ε∞ = 0.338 of unscreened exact exchange; the middle-range hybrid HISS; or plain r²SCAN, whose gap is too narrow. The cell has 224 sites, on r²SCAN's lattice, with one mean-value k-point and smooth cutoffs centred on 510 eV (HSE06 and HISS) and 540 eV (DD-r²SCAN and r²SCAN). Each charge's start came from a search of many sites, shapes and spins in r²SCAN and HSE06, on an earlier build. HSE06 relaxed those starts. To find two states that a downhill path joins, one charge's structure is then given the other charge and relaxed. Each method relaxed both states at those spins, and followed each along the line through the minima, with closed shells kept unpolarised. Lower electronic states were searched for at both minima's structures, and not at the other points. The points take a looser SCF tolerance than the default, which moved a test's energy by under 0.2 meV. Where the carrier leaves its orbital on the defect, the difference of the two curves is extended as a straight line. Levels have Kumagai and Oba's correction (Phys. Rev. B 89, 195205), and count from that method's own band edges. The ions beyond the cell are added, as a second vibration that a point charge displaces, to the relaxation energies, Huang–Rhys factors, light, barriers and cross-sections. Cross-sections follow Alkauskas, Yan and Van de Walle (Phys. Rev. B 90, 075202), on each method's anharmonic curves. All take HSE06's electron–phonon coupling with the bands within 26 meV of the edge, uncorrected for the cell's charge, and a point charge's Sommerfeld factor at HSE06's harmonic mean mass. That analysis is by our own code. There is no spin–orbit coupling, dispersion term, vibrational entropy or narrowing of the gap by vibrations.", "lab_check": {"result": "This kind missed most of the marks that were set before it was compared with measurements. Only its levels passed. The figures are HSE06's, mostly for Si, Ge and GaN, and no gate oxide or silicon nitride was checked.", "levels": "Passed in HSE06 and DD-r²SCAN, and missed in the other two. 55 of 57 were found, and missed by 0.13 eV on average (10% of the gap), and by up to 0.67. DD-r²SCAN's missed by 0.13, HISS's by 0.18 and r²SCAN's by 0.28. Differences within a host missed by 0.14 eV, which is 90% of their mean size, though those over 0.2 eV had the right sign in 93% of pairs. The only three in oxides (Ga₂O₃ and ZnO) were all about 0.4 eV too shallow (34 to 71% of their depth). HSE06's gaps of GaN and AlN are 8% too narrow, and the other hybrids' 5 to 16% too wide. Oxides' gaps may be further off.", "relaxation_energies": "Missed. 20 were too large by 0.17 eV on average (53% of the measured mean), as an offset and not a factor, and the other hybrids' were larger still. In GaN about 0.07 eV of that comes from how the measured ones are defined. Changes within a host were good to 28%, and those over 0.1 eV had the right sign in 96% of pairs. Ten phonon energies were 37% too low, largely as they leave out the ions beyond the cell.", "light": "Missed. All 16 energies were too low, by 0.45 eV on average (17%; DD-r²SCAN's missed by 12% and HISS's by 11%) and by up to 1.3 in ZnO, though changes over 0.2 eV within a host all had the right sign. Ten widths in GaN were within 11% on average, but their order was unreliable.", "cross_sections": "Missed badly. 30 of 44 got a value. The 16 that release under three times their relaxation energy were off by a median factor of 10, and by up to 10⁵. The other 14 were off by a median factor of about 6,000, and by up to 10¹⁰ or more, nearly all too low, as were all 7 at attractive centres.", "barriers": "Missed. The cross-sections' own had a value for only 11, which missed by 0.02 eV on average, or as much as their size. Of the 16 classical barriers on the curves, 8 were under 0.1 eV, and the rest were 0.12 to 2.3 eV. So a high barrier or a small cross-section here doesn't show that the real capture is slow."}, "known_error": "A random sample, of 69 levels of 25 defects, was repeated in HSE06 in a cell about twice as large, at one k-point. In gaps over 2 eV the levels moved by 0.3% of the gap on average, the relaxation energies by 1.5% of their mean and the barriers by 5% of theirs. In narrower gaps those were 1.3%, 7% and 27%, the last mostly in a few cases. Cross-sections typically moved under twofold, but at worst by over 10⁵ (in Ge). By the later, fuller set of those repeats, about one in nine distances between the minima, and one in seven Huang–Rhys factors, moved by 10% or more. Searching 26 crossings in all coordinates changed their barriers by about 20% of their mean, and lowered 5 by over 0.1 eV. In a small cell, VASP's HSE06 repeated 172 sums of the two relaxation energies to 0.3% of their mean in the wider gaps, and to 0.5% in the narrower. In one more it ended in another electronic state, and was 55% higher. A barrier that rests on an extended curve is rough. Searching 61 defects again, with three times the random moves, found a lower state at 7 of their 183 stable charges (4%).", "definitions": "Q is the mass-weighted distance along the straight line from the higher charge's minimum (x = 0) to the lower's (x = 1). A charge's relaxation energy is its energy at the other's structure above its own minimum. Its phonon energy is from the cell's curvature along Q about that minimum, and its Huang–Rhys factor counts the phonons in its relaxation. A barrier on the curves is the least classical energy at which the two states meet, with the carrier at its band's edge. Tunnelling or a crossing off the line can make a real activation energy far lower, and a repulsive centre's field adds to it. Marcus's is (released − λ)²/4λ, for the mean relaxation energy λ, where the two are within twofold. A capture is inverted if it releases more than the final charge's relaxation energy. Light's energies are vertical ones, between the level and that band's edge. They're given where they lie in the gap and both charges keep the carrier on the defect, and don't show that it glows. A width is at half height, for a Gaussian. It takes one vibration along the line for all those in the cell, and so is narrower than they would give wherever soft and stiff ones both take part. A cross-section is for direct capture by many phonons alone, into one final structure, and is the coefficient over √(3kT/m), with the density-of-states mass. It leaves out capture through excited or hydrogen-like states, other vibrations, Auger capture and light, so a real one can be far larger. The carrier is taken to be in its band, though many oxides trap holes by themselves. A host's atom between the sites, with an empty site beside it, has sometimes just swung aside by about 1 Å, with its bonds whole. A small v is a vacancy.", "notes_with_values_in_HSE06_unless_they_name_another_method": ["Some of these results are doubtful; see the notes after them."], "band_gap_eV": {"HSE06": 9.56, "DD-r²SCAN": 11.71, "HISS": 10.84, "r²SCAN": 8.56}, "level_above_valence_band_eV": {"HSE06": 8.55, "DD-r²SCAN": 9.83, "HISS": 9.38, "r²SCAN": 7.7}, "distance_between_the_minima_u½Å": {"HSE06": 1.36, "DD-r²SCAN": 1.39, "HISS": 1.38, "r²SCAN": 1.36}, "longest_move_of_an_atom_Å": {"HSE06": 0.2, "DD-r²SCAN": 0.21, "HISS": 0.21, "r²SCAN": 0.19}, "part_of_each_relaxation_energy_from_ions_beyond_the_cell_eV": 0.35, "states": [{"charge": 0, "net_spin_μB": 0, "structure_in_HSE06": "A 4-fold site of O is empty.", "relaxation_energy_eV": {"HSE06": 1.62, "DD-r²SCAN": 1.75, "HISS": 1.75, "r²SCAN": 1.63}, "phonon_energy_meV": {"HSE06": 77, "DD-r²SCAN": 80, "HISS": 80, "r²SCAN": 77}, "Huang_Rhys_factor": {"HSE06": 19.0, "DD-r²SCAN": 20.0, "HISS": 20.0, "r²SCAN": 19.0}}, {"charge": -1, "net_spin_μB": 1, "structure_in_HSE06": "A 4-fold site of O is empty.", "relaxation_is_a_rough_one_from_an_extended_curve_in": "r²SCAN", "relaxation_energy_eV": {"HSE06": 1.38, "DD-r²SCAN": 1.55, "HISS": 1.53, "r²SCAN": 1.46}, "phonon_energy_meV": {"HSE06": 75, "DD-r²SCAN": 77, "HISS": 77, "r²SCAN": 75}, "Huang_Rhys_factor": {"HSE06": 16.0, "DD-r²SCAN": 18.0, "HISS": 18.0, "r²SCAN": 17.0}}], "electron_capture": {"reaction": "v_O(0) + e⁻ → v_O(-1)", "centre": "neutral", "energy_released_eV": {"HSE06": 1.01, "DD-r²SCAN": 1.88, "HISS": 1.46, "r²SCAN": 0.86}, "barrier_rests_on_an_extended_curve_in": "HSE06, DD-r²SCAN, HISS and r²SCAN", "barrier_on_the_curves_eV": {"HSE06": 0.04, "DD-r²SCAN": 0.01, "HISS": 0.0, "r²SCAN": 0.07}, "Marcus's_barrier_eV": {"HSE06": 0.04, "DD-r²SCAN": 0.01, "HISS": 0.0, "r²SCAN": 0.08}, "emitted_light_eV": {"DD-r²SCAN": 0.33}, "absorbed_light_that_frees_the_carrier_eV": {"HSE06": 2.63, "DD-r²SCAN": 3.63, "HISS": 3.21, "r²SCAN": 2.49}, "direct_multiphonon_cross_section_at_300_K_cm²": {"HSE06": 4.5e-17, "DD-r²SCAN": 9.6e-17, "HISS": 1e-16, "r²SCAN": 2e-17}, "its_range_among_the_hybrids_in_decades": 0.3, "in_HSE06": {"coupling_eV_per_u½Å": 0.0078, "coupling_taken_at": "v_O(-1)", "Sommerfeld_factor_at_300_K": 1.0, "coefficient_at_300_K_cm³_per_s": 6.9e-10, "cross_section_cm²": {"150 K": 6.3e-17, "450 K": 3.7e-17}, "its_activation_energy_near_300_K_eV": -0.01}}, "hole_capture": {"reaction": "v_O(-1) + h⁺ → v_O(0)", "centre": "attractive", "energy_released_eV": {"HSE06": 8.55, "DD-r²SCAN": 9.83, "HISS": 9.38, "r²SCAN": 7.7}, "barrier_on_the_curves_eV": {"HSE06": "over 2.5", "DD-r²SCAN": "over 2.5", "HISS": "over 2.5", "r²SCAN": "over 2.5"}, "Marcus's_barrier_eV": {"HSE06": "over 2.5", "DD-r²SCAN": "over 2.5", "HISS": "over 2.5", "r²SCAN": "over 2.5"}, "emitted_light_eV": {"HSE06": 6.93, "DD-r²SCAN": 8.08, "HISS": 7.63, "r²SCAN": 6.07}, "its_width_at_0_K_eV": {"HSE06": 0.9, "DD-r²SCAN": 0.93, "HISS": 0.93, "r²SCAN": 0.9}, "absorbed_light_that_frees_the_carrier_eV": {"DD-r²SCAN": 11.38}, "doubts_on_the_cross_section": "In HSE06 the capture releases over three times its relaxation energy, where one vibration gives far too little, and other routes usually take over. An attractive centre often captures much faster through its hydrogen-like states.", "direct_multiphonon_cross_section_at_300_K_cm²": {"HSE06": "under 1e-24", "DD-r²SCAN": "under 1e-24", "HISS": "under 1e-24", "r²SCAN": "under 1e-24"}, "in_HSE06": {"coupling_eV_per_u½Å": 0.012, "coupling_taken_at": "v_O(-1)", "Sommerfeld_factor_at_300_K": 22.0}}, "agreement_between_methods": {"the_level_lies": {"in the gap's upper half": "HSE06, DD-r²SCAN, HISS and r²SCAN"}, "the_lower_barrier_on_the_curves_is": {"the electron's": "HSE06, DD-r²SCAN, HISS and r²SCAN"}, "the_electron's_capture_is": {"not inverted": "HSE06, HISS and r²SCAN", "inverted": "DD-r²SCAN"}, "the_hole's_capture_is": {"inverted": "HSE06, DD-r²SCAN, HISS and r²SCAN"}, "range_of_λ_among_the_hybrids_as_percent_of_its_mean": 9}, "atoms_in_HSE06": {"orbital_that_takes_the_carrier": "By Löwdin's projections at x = 0.5 and one k-point, which can make like atoms differ, it has 24% on Be4 (mostly p), 18% on Be1 (mostly p), 17% on Be2 (mostly p) and 11% on Be3 (mostly p), and 1% on the half of the atoms that is furthest from the defect.", "bonds_and_near_distances_that_change_most_Å_from_0_to_-1": ["Be1–Be2 2.630 → 2.281", "Be4–Be3 2.620 → 2.409", "O4–Be2 1.647 → 1.821", "O3–Be1 1.647 → 1.807", "O2–Be3 1.655 → 1.754", "Be2–Be3 2.630 → 2.541", "Be1–Be3 2.630 → 2.557", "Be6–O1 1.659 → 1.606", "O5–Be5 1.663 → 1.711"], "shortest_distances_between_a_vacancy's_neighbours_Å": ["Be–Be 2.63 → 2.28 (2.69 in the perfect crystal)", "Be–Be 2.62 → 2.41 (2.68 in the perfect crystal)", "Be–Be 2.63 → 2.54 (2.69 in the perfect crystal)", "Be–Be 2.63 → 2.56 (2.69 in the perfect crystal)", "Be–Be 2.62 → 2.60 (2.68 in the perfect crystal)", "Be–Be 2.62 → 2.62 (2.68 in the perfect crystal)"], "columns": "atom | place at x = 0, in Å from the defect's middle | move to x = 1, in Å | moments at x = 0 and 1, in μB", "nearest_atoms": ["Be1 | 0.00 -1.52 0.52 | -0.14 0.11 0.06 | 0.00 0.14", "Be2 | -1.31 0.76 0.52 | 0.04 -0.19 0.06 | 0.00 0.14", "Be3 | 1.31 0.76 0.52 | -0.06 -0.03 -0.12 | 0.00 0.09", "Be4 | 0.00 0.00 -1.62 | 0.07 0.05 0.03 | 0.00 0.12", "O1 | 1.34 0.77 -2.17 | 0.06 0.03 -0.09 | 0.00 0.05", "O2 | 1.34 0.78 2.17 | -0.01 -0.01 -0.03 | 0.00 0.00", "O3 | 1.34 -2.32 0.00 | -0.02 0.02 0.01 | 0.00 0.00", "O4 | -1.34 2.32 0.00 | 0.01 -0.02 0.01 | 0.00 0.01", "Be5 | 0.00 0.00 2.70 | -0.02 -0.01 -0.04 | 0.00 0.03", "Be6 | 1.34 0.78 -3.83 | 0.02 0.01 -0.04 | 0.00 0.01", "O5 | 0.00 0.00 4.36 | 0.00 0.00 0.01 | 0.00 0.00"]}, "curves_in_HSE06": {"columns": "x | Q in u½Å | the cell's energy in eV above its own minimum, of v_O(0) | of v_O(-1). Brackets mark a point that the curve leaves out, as one charge's electrons are changing their state there or before it, and a dash one that wasn't obtained.", "points": ["-1.35 | -1.83 | 2.618 | –", "-1.01 | -1.37 | 1.413 | –", "-0.67 | -0.91 | 0.609 | (2.044)", "-0.33 | -0.45 | 0.144 | (1.438)", "0.00 | 0.00 | 0.000 | (1.030)", "0.25 | 0.34 | 0.081 | 0.636", "0.50 | 0.68 | 0.321 | 0.293", "0.75 | 1.02 | 0.719 | 0.075", "1.00 | 1.36 | 1.274 | 0.000", "1.34 | 1.82 | 2.299 | 0.150", "1.68 | 2.28 | 3.616 | 0.613", "2.02 | 2.74 | 5.243 | 1.416", "2.36 | 3.20 | 7.243 | 2.622"]}, "host_crystal": {"primitive_cell_Å": ["2.6907 0.0000 0.0000", "-1.3454 2.3303 0.0000", "0.0000 0.0000 4.3706"], "supercell_matrix": [[-3, -5, 1], [-5, -3, -1], [4, 1, -2]], "nearest_image_Å": 12.5, "means_over_directions_in_r²SCAN": {"optical_permittivity": 2.96, "static_permittivity": 6.98, "mean_longitudinal_optical_phonon_meV": 137}, "masses_of_one_band_and_valley_in_HSE06": {"electron": {"density_of_states": 0.57, "harmonic_mean": 0.57}, "hole": {"density_of_states": 1.5, "harmonic_mean": 0.88}}}, "notes_on_the_results": {"notes_with_values_in_HSE06_unless_they_name_another_method": ["v_O(-1) is never the lowest charge (a negative U), by at least 0.17 eV: 0 and -2 are equal at 8.39 eV from the valence band's edge.", "In HSE06, DD-r²SCAN and HISS the carrier changes its orbital on the defect between the minima. The curves keep to one orbital, so barriers beyond that change are less sure."]}, "run_times": ["HSE06 relaxation and search for lower electronic states in our DFT code, 3 runs (223 atoms): 16 to 19 s each on one H100.", "HSE06 in our DFT code: both charges' relaxations, the points of both curves, and the searches for lower electronic states (223 atoms): 144 s on one H100.", "HSE06 relaxation of the perfect supercell, and band edges in the primitive cell, in our DFT code (224 atoms): 22 s on one H100.", "HSE06 electron–phonon couplings with the band edges in our DFT code (223 atoms): 95 s on one H100.", "DD-r²SCAN in our DFT code: both charges' relaxations, the points of both curves, and the searches for lower electronic states (223 atoms): 261 s on one H100.", "DD-r²SCAN relaxation of the perfect supercell, and band edges in the primitive cell, in our DFT code (224 atoms): 14 s on one H100.", "HISS in our DFT code: both charges' relaxations, the points of both curves, and the searches for lower electronic states (223 atoms): 183 s on one H100.", "HISS relaxation of the perfect supercell, and band edges in the primitive cell, in our DFT code (224 atoms): 36 s on one H100.", "r²SCAN in our DFT code: both charges' relaxations, the points of both curves, and the searches for lower electronic states (223 atoms): 569 s on 32 vCPUs (AMD EPYC 9755).", "r²SCAN relaxation of the perfect supercell, and band edges in the primitive cell, in our DFT code (224 atoms): 10 s on 32 vCPUs (AMD EPYC)."]}